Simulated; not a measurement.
{"formula": "Tl2MoO4", "space_group": "C2", "property": "dielectric response", "method": {"name": "r²SCAN perturbation theory, at 0 K", "program": "dft", "known_error": "In our tests against measurements, in r²SCAN, electronic permittivities under 5, in transition metals' compounds, were typically 10% off (4 crystals), and static ones under 20 were 4% off (85, mostly measured at room temperature)."}, "notes": ["The indices and the reflectance, at normal incidence, hold well below the gap and above the vibrations, and the polarisability is by Clausius and Mossotti's relation. A single permittivity is a mean over directions, and the single index and the reflectance follow from the mean electronic permittivity. The principal indices are listed lowest first, and the birefringence is their spread.", "Tensors have x along a and y in the plane of a and b, and a Born tensor is that of the atom at its site's listed position, with a row for each direction of the field. An element's sites are numbered in the structure's order.", "The listed frequencies are harmonic, at Γ and transverse, with each degenerate set given once. Stability away from Γ wasn't calculated.", "The static permittivity is for a cell that keeps its shape, so it leaves out any part from a piezoelectric strain.", "The values leave out spin–orbit coupling.", "The remaining notes are on the crystal's structure and ground state.", "In a wide-gap oxide of Ti, V, Nb, Ta, Mo or W, the gap in r²SCAN is typically 0 to 15% below the measured edge of absorption, by our tests.", "With spin–orbit coupling a gap in r²SCAN is usually too narrow, so it needn't be nearer the real one than the gap without."], "caution": "Some of these results are doubtful; see the notes after them.", "structure": {"cell": {"a": 10.454, "b": 6.498, "c": 8.046, "beta": 91.41}, "sites": [["Tl", "2a", 0, 0, 0], ["Tl", "2b", 0, 0.0422, 0.5], ["Tl", "4c", 0.164, 0.4974, 0.8183], ["Mo", "4c", 0.1609, 0.5194, 0.3075], ["O", "4c", 0.0506, 0.726, 0.3024], ["O", "4c", 0.0841, 0.3152, 0.1973], ["O", "4c", 0.1981, 0.437, 0.5125], ["O", "4c", 0.1973, 0.0928, 0.7943]], "relaxed_in": "r²SCAN", "starting_structure": "a measured one from the Crystallography Open Database"}, "values": {"static_permittivity": 19.9, "electronic_permittivity": 4.26, "ionic_permittivity": 15.7, "refractive_index": 2.06, "principal_refractive_indices": [2.04, 2.045, 2.103], "birefringence": 0.063, "reflectance_below_the_gap": 0.12, "electronic_polarisability_Å3_per_formula_unit": 17.0, "static_permittivity_tensor": [[17.0, 0, -0.2], [0, 16.8, 0], [-0.2, 0, 26.0]], "electronic_permittivity_tensor": [[4.4, 0, 0.06], [0, 4.16, 0], [0.06, 0, 4.2]], "born_charges_e": [{"site": "Tl1", "mean": 2.13, "tensor": [[1.9, 0, -0.31], [0, 2.05, 0], [-0.34, 0, 2.43]]}, {"site": "Tl2", "mean": 1.89, "tensor": [[1.75, 0, -0.13], [0, 2.3, 0], [0.03, 0, 1.63]]}, {"site": "Tl3", "mean": 1.89, "tensor": [[1.73, -0.26, 0.12], [-0.06, 1.78, 0.1], [-0.01, 0.2, 2.17]]}, {"site": "Mo", "mean": 4.04, "tensor": [[4.28, 0.13, 0.03], [0.27, 3.87, -0.25], [0.27, -0.2, 3.95]]}, {"site": "O1", "mean": -1.88, "tensor": [[-2.03, 1.37, -0.13], [1.09, -2.59, -0.18], [-0.24, -0.03, -1.03]]}, {"site": "O2", "mean": -2.03, "tensor": [[-1.72, -0.99, -0.73], [-0.77, -2.64, -1.05], [-0.52, -1.01, -1.72]]}, {"site": "O3", "mean": -1.9, "tensor": [[-0.91, 0.11, -0.43], [0.07, -1.03, 0.78], [-0.35, 0.57, -3.75]]}, {"site": "O4", "mean": -2.13, "tensor": [[-3.17, 0.77, 1.35], [0.76, -1.56, -0.4], [1.02, -0.19, -1.65]]}], "infrared_active_frequencies_cm-1": [19, 29, 34, 34, 34, 47, 51, 53, 60, 67, 70, 74, 75, 80, 86, 89, 90, 107, 117, 120, 133, 280, 287, 294, 295, 304, 310, 319, 321, 327, 337, 774, 785, 796, 797, 813, 815, 896, 897], "permittivity_that_each_adds": [3.17, 0.82, 1.14, 0.11, 0.16, 0.03, 0.32, 0.0, 0.67, 1.58, 1.02, 1.55, 1.35, 0.68, 1.25, 0.29, 0.09, 0.23, 0.01, 0.14, 0.02, 0.03, 0.01, 0.04, 0.0, 0.01, 0.05, 0.02, 0.02, 0.05, 0.01, 0.28, 0.19, 0.11, 0.06, 0.18, 0.0, 0.0, 0.0], "other_optical_frequencies_cm-1": [], "highest_polar_longitudinal_frequency_cm-1": 903}, "ground_state": {"method": "r²SCAN", "program": "dft", "energy_above_hull_meV_per_atom": 0, "magnetic_order": "none"}, "notes_on_the_results": {"notes": ["Of the 15.7 that the ions add to the mean permittivity, 3.17 comes from the vibration at 19 cm⁻¹ (kinetic energy 71% Tl and 22% O), 1.58 from that at 67 cm⁻¹ (52% Tl, 26% O and 22% Mo) and 1.55 from that at 74 cm⁻¹ (42% O, 32% Mo and 26% Tl). The polar vibrations' mean frequency, weighted by what each adds and taken over inverse squares, is 36 cm⁻¹.", "The lowest optical vibration's kinetic energy is 71% Tl and 22% O, and the highest one's 100% O.", "The lowest frequency is too near zero to tell whether the crystal would distort, since for such a vibration a real one under 20 cm⁻¹ can't be told from an imaginary one."]}, "run_times": {"this_property": ["r²SCAN DFPT Γ-point phonons, permittivity and Born charges with their ground state (14 atoms, 36 k-points, further k-points of its own for the field's response): 43 s on 16 vCPUs (AMD EPYC).", "r²SCAN DFPT Γ-point phonons with their ground state (14 atoms, 144 k-points): 83 s on 16 vCPUs (AMD EPYC).", "Together these used 34 vCPU-minutes."]}}